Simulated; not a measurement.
{"formula": "Y8Sb3PTe4", "space_group": "R-3m", "property": "Mössbauer parameters", "of": {"nucleus": "121Sb"}, "method": {"name": "r²SCAN+rVV10", "program": "dft", "known_error": "In our tests its isomer shifts missed 16 measured ones by 0.5 mm/s on average, and its quadrupole couplings missed 83 measured ones of various elements, three of them Sb's, by 10% in the median."}, "notes": ["The parameters are for atoms at rest. Velocities are for the γ ray of 37.13 keV. The coupling is eQVzz, for the ground level's tabulated quadrupole moment Q of −543 mb (Stone, IAEA, INDC(NDS)-0833, 2021).", "The isomer shift is against InSb, from the density at the nucleus by a straight line that is fitted to the measured shifts of 16 sites. In our tests that line put InSb itself at +0.47 mm/s, and not at zero. How well it ranks similar crystals hasn't been tested.", "Spin–orbit coupling is left out, which can move the gradients at and beside Sb and Te. In our tests it moved some heavy elements' by next to nothing, and Bi's in Bi₂Se₃ by over half."], "values": {"sites": {"Sb": {"isomer_shift_mm_per_s": 1.69, "quadrupole_coupling_mm_per_s": 0.57, "Vzz_1e21_V_per_m2": -1.3, "asymmetry": 0.72, "Vzz_axis": "at 46° to its shortest bond (to Y)"}}}, "structure": {"cell": {"a": 8.603, "c": 21.308}, "sites": [["Y", "6c", 0, 0, 0.246], ["Y", "18h", 0.158, 0.842, 0.5754], ["Sb", "9d", 0.5, 0, 0.5], ["P", "3b", 0, 0, 0.5], ["Te", "3a", 0, 0, 0], ["Te", "9e", 0.5, 0, 0]], "relaxed_in": "r²SCAN+rVV10", "starting_structure": "a calculated one from the Alexandria database"}, "ground_state": {"method": "r²SCAN+rVV10", "program": "dft", "energy_above_hull_meV_per_atom": 20, "magnetic_order": "none"}, "notes_on_the_results": {"notes": ["By Löwdin's projections, Sb's valence shell holds 1.49 s and 4.00 p electrons, of which the p orbital along the axis of Vzz holds 1.33 electrons, and the two across it 1.33 each on average. These counts move charge from anions to cations, so they compare only between sites with like neighbours, and to about 0.03 electron. In our tests an imbalance of under 0.2 electron followed the gradient poorly. In a few test crystals an s electron was worth about −19 mm/s of shift, and a p electron +1."]}, "run_times": {"this_property": ["r²SCAN+rVV10 single point with electric field gradients, 2 runs (16 atoms): 14 s (6×6×6 k-mesh) and 17 s (432 k-points) on 16 vCPUs (AMD EPYC).", "r²SCAN+rVV10 single point (16 atoms, 8×8×8 k-mesh): 33 s on 16 vCPUs (AMD EPYC).", "Together these used 17 vCPU-minutes."]}}